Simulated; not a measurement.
{"title": "Selective deposition: Hf(NMe₂)₄ [tetrakis(dimethylamido)hafnium] on a layer of the inhibitor SiMe₃(OMe) [methoxytrimethylsilane] on bare W(110)", "layer": {"molecules_in_the_full_cell": 4, "molecules_per_nm2": 2.7, "note": "The layer is taken as given here, whether or not it would form and last at a process's temperature."}, "notation": "A star marks what is bound to the surface, and an inhibitor's group is written as its formula in square brackets.", "series": [{"series": "Selective deposition: Hf(NMe₂)₄ [tetrakis(dimethylamido)hafnium] on a layer of SiMe₃(OMe) [methoxytrimethylsilane] on each surface", "what_changes": "the surface"}, {"series": "Selective deposition: each precursor on a layer of SiMe₃(OMe) [methoxytrimethylsilane] on bare W(110)", "what_changes": "the precursor"}, {"series": "Selective deposition: Hf(NMe₂)₄ [tetrakis(dimethylamido)hafnium] on a layer of each inhibitor on bare W(110)", "what_changes": "the inhibitor"}], "method": {"slab": "The slab was cut from the bulk crystal, with 4 atomic layers. The lowest 2 are held at the bulk's places. Its pattern was then repeated in a wider cell. Learned potentials proposed the layer's packing. For this record DFT relaxed all but the 42 held atoms of the slab's 152 (W₈₄Si₄C₁₆H₄₄O₄), in a periodic cell of 12.94 by 12.94 Å at 118° (1.48 nm²) that is 32.5 Å high. Those atoms and that height are the full layer's.", "dft": "Plane-wave PAW DFT, with a cutoff of 540 eV (around which the plane waves fade out), a 2×2 mesh of k-points shifted from Γ by 0.5 and 0.5 of a step, Gaussian smearing of 0.2 eV and a dipole correction. Each gas is one molecule in a box, at the same cutoff. Structures were converged on r²SCAN+rVV10's own forces, to 0.05 eV/Å, or at worst 0.1, unless a doubt says otherwise, by our optimiser, in which a learned potential only chooses the next point. Each energy is then a single point with a search for lower electronic states, magnetic ones included. The values in optB88-vdW and rev-vdW-DF2 are such single points on r²SCAN+rVV10's structures, and not those methods' own minima or saddles.", "search": "The structures were proposed by the potential PET-MAD (PET-MAD-S 1.6, learned from r²SCAN without spin), with D3(BJ) added. For binding, the whole precursor was dropped on the layer from up to 30 starts, and the lowest were briefly annealed with the layer. A reaction's own start counts as bound too, unless the potential's way in to it has a hump that would hinder it. A lower start behind such a hump is noted, or listed as a reaction if it binds by over 1.8 eV. Each search's energies count from the lowest, in DFT, of a few forms of the layer alone, among them any lower one that it had itself made. These reactions were searched, unless a note says otherwise: the sort that is fastest on the clean face and up to two others, at the roomiest places that the layer leaves, and the likeliest of a few sorts of attack on the inhibitor. For each, the precursor was lowered into the layer from up to 30 starts, held with its bonds half made, and annealed. The lowest structures were climbed to saddles, or scanned along those bonds. Where the top was low, the precursor was also drawn back out by stages, to look for a higher point on its way in. DFT then converged the best path's top and its products, but didn't follow the path between them. A saddle has a negative curvature in DFT along the reacting bonds, and may have soft unstable motions besides. Where none was reached, the top is a structure that springs held, without the springs' energy, which can lie above or below the true saddle. Where the way in has a top too, the values are for the one whose free energy at 500 K is estimated to be higher, and each rate takes whichever is higher by its own method and temperature. A second learned potential also annealed some of the best structures, and its structure is used where DFT found that clearly lower. A lower pose or path, or another reaction altogether, may exist.", "states": "All of these are r²SCAN+rVV10's, unless a key names another method. An atom's number is its place in the cell, and a bonded neighbour is any atom within about 1.3 times the sum of the covalent radii, which at a saddle can be a mere contact. Energies count from the surface before the step, with any arriving gas far away. The dipole is the whole cell's, and is positive where its positive end is on top. The room above a site is the mean distance to the inhibitors' nearest heavy atom from points 1.5, 3 and 4.5 Å above it, each counted up to 6 Å. Positions are those of the precursor and the atoms that hold it, with the vacuum along +z.", "rates": "Rates are by transition-state theory, from each named method's energies on r²SCAN+rVV10's structures, with a value for each temperature. The spread is the range of the methods' logarithms. rev-vdW-DF2 and optB88-vdW are close kin, so their agreement shows little. Gases are ideal, with their translation, rigid rotation, symmetry number and spin. Estimated vibrations come from a rule of ours, which turns a gas's rigid motions into soft vibrations and is fitted to calculated ones, so their prefactors are only typical ones. On 919 calculated states, most of them outside that fit, it misses the free energy's thermal part by 12% on average (about 13-fold in a rate at 280 °C), and by far more with bulky ligands, so it's shifted to match a like calculated state where there is one. For a bulky precursor that is bonded or reacting on an insulator's layer, that shift instead comes from fits of ours to how tightly its structure is held, made on about 4,000 calculated states. With each face left out in turn, they miss those states' thermal part by 5% on average (about threefold in a rate at 250 °C). They're less sure in the most crowded states, and at a top that is no saddle. On a conductor's layer the same fits are used, and are less sure, since they were made on insulators. They're corrected there by half of their mean miss on the clean face, for that precursor or else for others. Every site is taken to cover 0.2 nm², to match the calculated one, to ignore its neighbours and to trap each molecule that strikes it while it's empty. Desorption follows from that by detailed balance. “At once” marks a constant over kT/h, about 10¹³ s⁻¹, where this theory fails and no spread is given. A reaction's rate is how fast an unreacted site is converted for good, if that were its only reaction. A product can fall back until its by-product leaves, or until a further step uses it up, which is assumed to take a second. Only the time that a site spends unreacted is counted, so a rate can exceed that step's. An H atom that splits off an arriving molecule on a metal is assumed not to return. The rate includes the wait for a molecule, so it can't exceed the collisions, and methods that all reach that limit may still differ on the barrier. Tunnelling, other conformers and a weakly bound molecule's free gliding are left out, so the spread isn't the whole error. These are single steps on an ideal face, and not rates of growth."}, "known_errors": ["This method's transition states missed our check against measurements: r²SCAN+rVV10 put 18 of 19, mostly of small molecules on silicon and metals, lower against the gas than experiments do, and was off by 0.38 eV on average (76% of their mean size, or 3.7 decades in a rate at 250 °C), and rev-vdW-DF2 by 0.30 eV (59%). A second check judged r²SCAN+rVV10's mean errors by pass marks that we fixed beforehand. Its measurements are mostly of small molecules, and its desorptions mostly of weakly bound ones, near 200 K. The 55 free-energy barriers to desorption from metals were 22% off, mostly too high, which passes, but is no better than guessing one value for all (rev-vdW-DF2 was 30% off, mostly too low, and misses). Without Au and Ag r²SCAN+rVV10's error is 32%, which would miss. The 31 on bare oxides and graphite were 18% off, which passes (rev-vdW-DF2 was 29% off, and misses). The 20 prefactors of desorption were 1.5 decades off, mostly too high, which only just passes, but is no better than guessing one value for all. The 16 free-energy barriers to a first reaction on metals were 26% off, mostly too low, which misses (rev-vdW-DF2 was 26% off, mostly too low, and misses). The 14 free-energy barriers to a layer's decomposition on metals were 51% off, mostly too high, which misses, and is no better than guessing one value for all (rev-vdW-DF2 was 50% off, and misses). The worst was four times too high, in a perfect layer that left its fragments no free site, and 3 more layers gave no value. The 10 chances that a precursor reacts at a collision were 4.2 decades off, too high in 8, which misses, and is no better than guessing one value for all (rev-vdW-DF2 was 4.0 decades off, too high in 8, and misses). About half of those references are our estimates from the dose that saturates a face, whereas the calculation is for its best site. The 12 chances that H₂ or CH₄ reacts at a collision with a metal were 1.6 decades off, too high in 12, which passes (rev-vdW-DF2 was 1.0 decades off, too high in 10, and passes). The 43 full layers' densities were 27% off, which misses. On metals the outcome was right for 42 of 43 molecules that react on heating, and 18 of 27 that leave whole, which misses. Another 5 of its slowest cases hadn't ended. No rate was checked for a precursor of Mo, Ru or Hf, on a native oxide, or for any precursor on a layer.", "The layer is one packing in a small periodic cell, on an ideal slab, and a missing molecule repeats in every cell. A real layer has a range of gaps, and boundaries and dirt, and can spread aside to make room. A co-reactant can also change it, as by hydrolysing a silane's remaining ligands. So these numbers don't say whether a real film grows. No barrier in a layer has been checked against a measurement.", "Forty cases on layers were searched again, from another seed and with twice the effort. In r²SCAN+rVV10, 76 bound states moved by 0.06 eV on average (5% of the binding), and three were lower by 0.2 to 0.9 eV. 126 reactions' tops moved by 0.15 eV (13% of their mean distance from the gas's level): 12 were lower by 0.2 to 1.3 eV, and 14 higher by 0.2 to 1.0. So the fastest rate at 250 °C moved over a hundredfold on 17 of 75 faces. Both searches share their potentials and their rules for sites, and can miss the same path.", "Outside the rates, energies are electronic ones, extrapolated to no smearing, with no zero-point, thermal or entropy terms and no spin–orbit coupling. They hold for this slab and coverage, and the slab's size wasn't varied for this case.", "These are calculated steps on ideal slabs, and no forecast of whether or where a film grows, even where the methods agree. A rule that we built on such steps called 22 of 50 published cases of selective deposition rightly (44%), where always saying “no selectivity” gets 25."], "doubts": ["Some of these results are doubtful; see the notes after them."], "on_the_full_layer": {"the_layer_alone": {"room_above_the_roomiest_site_Å": 2.4, "work_function_eV": 2.69, "dipole_e_Å": 1.93}, "binding": {"value": {"quantity": "adsorption energy of the whole precursor, which is negative where it binds", "eV": {"r²SCAN+rVV10": -0.66, "optB88-vdW": -0.8, "rev-vdW-DF2": -0.51}, "agreement": "The slab's 3 methods with dispersion agree on the sign, and span 0.29 eV, or 44% of r²SCAN+rVV10's value."}, "held_by": "no bond or hydrogen bond, going by distances", "shortest_distances_Å": {"its Hf to an inhibitor's H": 3.02}, "height_of_its_Hf_above_the_undisturbed_layer's_highest_heavy_atom_Å": 2.7, "bader_charge_of_the_bound_molecule_e": 0.0}, "reactions": [{"sort": "scission of one of its C–H bonds", "equation": "Hf(NMe₂)₄ → C₈H₂₃HfN₄* + H*, by C–H scission", "outcome": "DFT converged a saddle. On the way in between the inhibitors, the potential found no hump that lay above both its own top of the reaction and a level 1.1 eV under the gas.", "doubts": ["Some of these results are doubtful; see the notes after them."], "values": [{"quantity": "energy of the saddle, from the layer and the gas apart", "eV": {"r²SCAN+rVV10": 0.52, "optB88-vdW": 0.64, "rev-vdW-DF2": 0.9}, "agreement": "The slab's 3 methods with dispersion agree on the sign, and span 0.38 eV, or 73% of r²SCAN+rVV10's value."}, {"quantity": "barrier, from the bound precursor to the saddle", "eV": {"r²SCAN+rVV10": 1.19, "optB88-vdW": 1.44, "rev-vdW-DF2": 1.41}, "agreement": "The slab's 3 methods with dispersion span 0.25 eV, or 21% of r²SCAN+rVV10's value."}, {"quantity": "that top less the same reaction's on the clean face, each from its own reactants apart, in its own cell and at its own best site, which needn't be the same one", "eV": {"r²SCAN+rVV10": 4.14, "optB88-vdW": 3.57, "rev-vdW-DF2": 3.93}, "agreement": "The slab's 3 methods with dispersion agree on the sign, and span 0.57 eV, or 14% of r²SCAN+rVV10's value."}, {"quantity": "reaction energy with all the products on the surface, from the layer and the gas apart", "eV": {"r²SCAN+rVV10": 0.1, "optB88-vdW": 0.21, "rev-vdW-DF2": 0.47}, "agreement": "The slab's 3 methods with dispersion agree on the sign, and span 0.37 eV, about a value near zero."}], "states": [{"state": "the reaction's top", "energy_eV": 0.52, "lengths_Å": {"C154–H157": 1.69, "H157–W70": 1.97, "C154–W70": 3.17}, "height_of_its_Hf_above_the_undisturbed_layer's_highest_heavy_atom_Å": 1.0, "bonded_neighbours_Å": {"W70": "H157 1.97, 10 W at 2.68 to 3.20", "C154": "H159 1.08, H158 1.09, N155 1.33", "H157": "W70 1.97, W69 2.04"}, "bader_charges_e": {"W70": 0.11, "C154": 0.54, "H157": -0.32}, "work_function_eV": 2.63, "dipole_e_Å": 1.98}, {"state": "the products on the surface", "energy_eV": 0.1, "lengths_Å": {"C154–H157": 3.05, "H157–W70": 1.89, "C154–W70": 4.15}, "height_of_its_Hf_above_the_undisturbed_layer's_highest_heavy_atom_Å": 1.3, "bonded_neighbours_Å": {"W70": "H157 1.89, 10 W at 2.66 to 3.18", "C154": "H159 1.08, H158 1.09, N155 1.29", "H157": "W70 1.89, W69 2.01, W65 2.02"}, "bader_charges_e": {"W70": 0.13, "C154": 0.64, "H157": -0.5}, "work_function_eV": 2.31, "dipole_e_Å": 2.23}], "positions_Å": {"the reaction's top": "W69 4.82 4.95 12.68; W70 4.64 7.62 12.67; O132 2.17 4.05 16.79; Hf153 3.19 5.32 18.34; C154 4.65 6.90 15.75; N155 3.59 6.45 16.43; C156 2.33 6.97 15.92; H157 4.62 6.33 14.16; H158 4.64 7.92 15.36; H159 5.62 6.47 15.98; H160 1.58 7.02 16.71; H161 1.95 6.29 15.13; H162 2.44 7.95 15.47; C163 1.65 2.63 19.47; N164 2.31 3.91 19.58; C165 2.41 4.26 20.99; H166 1.60 2.30 18.43; H167 2.19 1.85 20.03; H168 0.63 2.66 19.87; H169 2.97 3.50 21.55; H170 1.42 4.35 21.46; H171 2.93 5.22 21.12; C172 6.04 6.29 18.99; N173 5.08 5.20 19.08; C174 5.61 4.14 19.91; H175 5.69 7.08 18.33; H176 7.00 5.94 18.59; H177 6.25 6.73 19.97; H178 4.89 3.33 20.01; H179 6.53 3.71 19.47; H180 5.87 4.51 20.91; C181 0.94 6.97 19.73; N182 2.27 6.94 19.16; C183 2.91 8.23 19.27; H184 0.46 5.99 19.66; H185 0.95 7.27 20.79; H186 0.30 7.70 19.20; H187 2.33 9.02 18.76; H188 3.01 8.55 20.32; H189 3.91 8.22 18.83"}, "notes_on_the_results": {"doubts": ["Its saddle wasn't followed down to the reactants and the products."]}}, {"sort": "scission of its Hf–NMe₂ bond", "equation": "Hf(NMe₂)₄ → Hf(NMe₂)₃* + NMe₂*", "outcome": "DFT converged a saddle.", "doubts": ["Some of these results are doubtful; see the notes after them."], "values": [{"quantity": "energy of the saddle, from the layer and the gas apart", "eV": {"r²SCAN+rVV10": 1.25, "optB88-vdW": 1.42, "rev-vdW-DF2": 1.66}, "agreement": "The slab's 3 methods with dispersion agree on the sign, and span 0.41 eV, or 33% of r²SCAN+rVV10's value."}, {"quantity": "barrier, from the bound precursor to the saddle", "eV": {"r²SCAN+rVV10": 1.92, "optB88-vdW": 2.21, "rev-vdW-DF2": 2.17}, "agreement": "The slab's 3 methods with dispersion span 0.29 eV, or 15% of r²SCAN+rVV10's value."}, {"quantity": "that top less the same reaction's on the clean face, each from its own reactants apart, in its own cell and at its own best site, which needn't be the same one", "eV": {"r²SCAN+rVV10": 4.84, "optB88-vdW": 4.38, "rev-vdW-DF2": 4.66}, "agreement": "The slab's 3 methods with dispersion agree on the sign, and span 0.46 eV, or 10% of r²SCAN+rVV10's value."}, {"quantity": "reaction energy with all the products on the surface, from the layer and the gas apart", "eV": {"r²SCAN+rVV10": 0.18, "optB88-vdW": 0.25, "rev-vdW-DF2": 0.49}, "agreement": "The slab's 3 methods with dispersion agree on the sign, and span 0.31 eV, or 172% of r²SCAN+rVV10's value."}], "states": [{"state": "the reaction's top", "energy_eV": 1.25, "lengths_Å": {"Hf153–N155": 2.85, "N155–W64": 2.28}, "height_of_its_Hf_above_the_undisturbed_layer's_highest_heavy_atom_Å": 0.5, "bonded_neighbours_Å": {"W64": "N155 2.28, 10 W at 2.73 to 3.25", "Hf153": "N173 2.02, N164 2.03, N182 2.06, O132 2.22, H158 2.29", "N155": "C154 1.42, C156 1.45, W64 2.28"}, "bader_charges_e": {"W64": 0.29, "Hf153": 2.43, "N155": -1.18}, "work_function_eV": 2.52, "dipole_e_Å": 2.08}, {"state": "the products on the surface", "energy_eV": 0.18, "lengths_Å": {"Hf153–N155": 5.04, "N155–W64": 2.29}, "height_of_its_Hf_above_the_undisturbed_layer's_highest_heavy_atom_Å": 1.7, "bonded_neighbours_Å": {"W64": "H122 2.05, N155 2.29, C120 2.53, 10 W at 2.70 to 3.21", "Hf153": "N164 2.00, N173 2.00, N182 2.02, O132 2.14", "N155": "C156 1.46, C154 1.46, W81 2.18, W64 2.29"}, "bader_charges_e": {"W64": 0.31, "Hf153": 2.41, "N155": -1.18}, "work_function_eV": 1.41, "dipole_e_Å": 2.99}], "notes_on_the_results": {"doubts": ["Its saddle wasn't followed down to the reactants and the products.", "The search took the layer to a lower form. Relaxed alone in r²SCAN+rVV10, it lies 0.06 eV lower for the reaction's top, and that energy counts from it. No barrier to the layer's change was calculated.", "The search moved inhibitors by up to 2.2 Å across the face, and the energies include that. No barrier to those moves was calculated, so the layer may block more than this shows."]}}, {"sort": "an attack at the O that anchors the inhibitor, with a ligand going to the face's W", "equation": "[C₄H₁₁OSi]* + Hf(NMe₂)₄ → NMe₂* + [C₄H₁₁OSi]Hf(NMe₂)₃*", "outcome": "DFT converged a saddle. On the way in between the inhibitors, the potential found no hump that lay above both its own top of the reaction and a level 1.1 eV under the gas.", "doubts": ["Some of these results are doubtful; see the notes after them."], "values": [{"quantity": "energy of the saddle, from the layer and the gas apart", "eV": {"r²SCAN+rVV10": 1.11, "optB88-vdW": 1.26, "rev-vdW-DF2": 1.48}, "agreement": "The slab's 3 methods with dispersion agree on the sign, and span 0.37 eV, or 33% of r²SCAN+rVV10's value."}, {"quantity": "barrier, from the bound precursor to the saddle", "eV": {"r²SCAN+rVV10": 1.77, "optB88-vdW": 2.06, "rev-vdW-DF2": 1.99}, "agreement": "The slab's 3 methods with dispersion span 0.29 eV, or 16% of r²SCAN+rVV10's value."}, {"quantity": "reaction energy with all the products on the surface, from the layer and the gas apart", "eV": {"r²SCAN+rVV10": 0.62, "optB88-vdW": 0.75, "rev-vdW-DF2": 0.92}, "agreement": "The slab's 3 methods with dispersion agree on the sign, and span 0.30 eV, or 48% of r²SCAN+rVV10's value."}], "states": [{"state": "the reaction's top", "energy_eV": 1.11, "lengths_Å": {"Hf153–O98": 2.25, "Hf153–N155": 2.92, "N155–W78": 3.22}, "height_of_its_Hf_above_the_undisturbed_layer's_highest_heavy_atom_Å": 0.5, "bonded_neighbours_Å": {"W78": "H160 2.13, 10 W at 2.64 to 3.20", "O98": "C97 1.45, Si85 1.72, Hf153 2.25", "Hf153": "N182 2.01, N173 2.02, N164 2.07, O98 2.25, H162 2.32", "N155": "C156 1.43, C154 1.44, W66 2.28"}, "bader_charges_e": {"W78": 0.03, "O98": -1.41, "Hf153": 2.42, "N155": -1.16}, "work_function_eV": 2.18, "dipole_e_Å": 2.35}, {"state": "the products on the surface", "energy_eV": 0.62, "lengths_Å": {"Hf153–O98": 2.11, "Hf153–N155": 5.06, "N155–W78": 3.34}, "height_of_its_Hf_above_the_undisturbed_layer's_highest_heavy_atom_Å": 1.5, "bonded_neighbours_Å": {"W78": "10 W at 2.62 to 3.20", "O98": "C97 1.46, Si85 1.78, Hf153 2.11", "Hf153": "N182 1.99, N173 2.00, N164 2.03, O98 2.11, C174 2.80, C183 2.82, C97 2.83", "N155": "C154 1.46, C156 1.46, W66 2.22, W82 2.23"}, "bader_charges_e": {"W78": -0.02, "O98": -1.37, "Hf153": 2.42, "N155": -1.19}, "work_function_eV": 1.34, "dipole_e_Å": 3.03}], "notes_on_the_results": {"doubts": ["Its saddle wasn't followed down to the reactants and the products."]}}], "rates": {"celsius": [150, 250, 350], "gas_pressure_Pa": 10, "log10_collisions_with_a_site_per_second": [4.1, 4.1, 4.0], "the_whole_molecule": {"vibrations": "estimated", "entropy_of_adsorption_J_per_mol_K_at_250_C_and_1_bar": -215, "desorption": {"log10_rate_constant_per_second": {"r²SCAN+rVV10": [12.5, "at once", "at once"], "rev-vdW-DF2": ["at once", "at once", "at once"], "optB88-vdW": [10.9, 12.5, "at once"]}}, "log10_share_of_sites_taken_if_it_did_not_react": {"r²SCAN+rVV10": [-8.4, -9.7, -10.6], "rev-vdW-DF2": [-10.2, -11.1, -11.8], "optB88-vdW": [-6.8, -8.4, -9.5], "spread": [3.4, 2.7, 2.3]}}, "reactions": [{"equation": "Hf(NMe₂)₄ → C₈H₂₃HfN₄* + H*, by C–H scission", "note": "By r²SCAN+rVV10 at 150 °C its H could return within a second, so its rate holds only if that H is carried off.", "vibrations": "estimated", "over_its_transition_state_from_the_bound_molecule": {"log10_prefactor_per_second_at_250_C": 10.2, "arrhenius_activation_energy_eV_at_250_C": {"r²SCAN+rVV10": 0.99, "rev-vdW-DF2": 1.21, "optB88-vdW": 1.24}, "log10_rate_constant_per_second": {"r²SCAN+rVV10": [-1.6, 0.6, 2.2], "rev-vdW-DF2": [-4.3, -1.5, 0.4], "optB88-vdW": [-4.6, -1.8, 0.1], "spread": [3.0, 2.4, 2.1]}}, "log10_reverse_rate_constant_per_second": {"r²SCAN+rVV10": [7.2, 8.3, 9.0], "rev-vdW-DF2": [7.3, 8.3, 9.0], "optB88-vdW": [7.2, 8.3, 9.0], "spread": [0.1, 0.0, 0.0]}, "log10_chance_that_a_colliding_molecule_reacts_before_it_leaves": {"r²SCAN+rVV10": [-14.2, -13.2, -12.5], "rev-vdW-DF2": [-18.6, -16.8, -15.5], "optB88-vdW": [-15.5, -14.3, -13.4], "spread": [4.4, 3.6, 3.0]}, "log10_rate_per_site_per_second_if_it_were_the_only_reaction": {"r²SCAN+rVV10": [-10.0, -9.1, -8.4], "rev-vdW-DF2": [-14.4, -12.7, -11.4], "optB88-vdW": [-11.4, -10.2, -9.4], "spread": [4.4, 3.6, 3.0]}}, {"equation": "Hf(NMe₂)₄ → Hf(NMe₂)₃* + NMe₂*", "note": "By r²SCAN+rVV10 at 350 °C its product mostly falls back, so its rate rests on the assumed further step, and would be higher if that is quicker.", "vibrations": "estimated", "over_its_transition_state_from_the_bound_molecule": {"log10_prefactor_per_second_at_250_C": 8.8, "log10_rate_constant_per_second": {"r²SCAN+rVV10": [-12.9, -8.8, -6.0], "rev-vdW-DF2": [-16.0, -11.3, -8.0], "optB88-vdW": [-16.5, -11.7, -8.4], "spread": [3.6, 2.9, 2.4]}}, "log10_rate_per_site_per_second_if_it_were_the_only_reaction": {"r²SCAN+rVV10": [-21.4, -18.8, -18.3], "rev-vdW-DF2": [-26.1, -22.5, -20.8], "optB88-vdW": [-23.3, -20.2, -18.9], "spread": [4.7, 3.7, 2.5]}}, {"equation": "[C₄H₁₁OSi]* + Hf(NMe₂)₄ → NMe₂* + [C₄H₁₁OSi]Hf(NMe₂)₃*, where the inhibitor's group is in square brackets", "note": "By r²SCAN+rVV10 at 150 °C its product mostly falls back, so its rate rests on the assumed further step, and would be higher if that is quicker.", "vibrations": "estimated", "over_its_transition_state_from_the_bound_molecule": {"log10_prefactor_per_second_at_250_C": 9.2, "log10_rate_constant_per_second": {"r²SCAN+rVV10": [-10.8, -7.0, -4.4], "rev-vdW-DF2": [-13.4, -9.1, -6.2], "optB88-vdW": [-14.2, -9.7, -6.7], "spread": [3.4, 2.7, 2.3]}}, "log10_rate_per_site_per_second_if_it_were_the_only_reaction": {"r²SCAN+rVV10": [-24.0, -22.8, -21.9], "rev-vdW-DF2": [-27.7, -25.7, -24.4], "optB88-vdW": [-25.6, -24.0, -23.0], "spread": [3.7, 2.9, 2.5]}}]}}, "on_the_layer_with_one_molecule_missing": {"the_layer_alone": {"room_above_the_roomiest_site_Å": 4.3, "work_function_eV": 3.0, "dipole_e_Å": 1.67}, "binding": {"doubts": ["Some of these results are doubtful; see the notes after them."], "value": {"quantity": "adsorption energy of the whole precursor, which is negative where it binds", "eV": {"r²SCAN+rVV10": -1.06, "optB88-vdW": -1.25, "rev-vdW-DF2": -0.9}, "agreement": "The slab's 3 methods with dispersion agree on the sign, and span 0.35 eV, or 33% of r²SCAN+rVV10's value."}, "held_by": "no bond or hydrogen bond, going by distances", "shortest_distances_Å": {"its H to the face's W": 2.5}, "height_of_its_Hf_above_the_undisturbed_layer's_highest_heavy_atom_Å": 1.2, "bader_charge_of_the_bound_molecule_e": -0.06, "notes": ["optB88-vdW's values are less sure, since the program warned of the bound precursor (density in vacuum).", "rev-vdW-DF2's values are less sure, since the program warned of the bound precursor (density in vacuum)."], "notes_on_the_results": {"doubts": ["The search took the layer to a lower form. Relaxed alone in r²SCAN+rVV10, it lies 0.05 eV lower for the bound precursor, and that energy counts from it. No barrier to the layer's change was calculated."]}}, "reactions": [{"sort": "scission of one of its C–H bonds", "equation": "Hf(NMe₂)₄ → C₈H₂₃HfN₄* + H*, by C–H scission", "outcome": "DFT converged a saddle, which in the learned potential leads from the whole precursor to the products. On the way in between the inhibitors, the potential found no hump that lay above both its own top of the reaction and a level 1.1 eV under the gas.", "values": [{"quantity": "energy of the saddle, from the layer and the gas apart", "eV": {"r²SCAN+rVV10": -0.53, "optB88-vdW": -0.44, "rev-vdW-DF2": -0.22}, "agreement": "The slab's 3 methods with dispersion agree on the sign, and span 0.31 eV, or 58% of r²SCAN+rVV10's value."}, {"quantity": "barrier, from the bound precursor to the saddle", "eV": {"r²SCAN+rVV10": 0.53, "optB88-vdW": 0.8, "rev-vdW-DF2": 0.68}, "agreement": "The slab's 3 methods with dispersion span 0.27 eV, or 51% of r²SCAN+rVV10's value."}, {"quantity": "that top less the same reaction's on the clean face, each from its own reactants apart, in its own cell and at its own best site, which needn't be the same one", "eV": {"r²SCAN+rVV10": 3.09, "optB88-vdW": 2.48, "rev-vdW-DF2": 2.82}, "agreement": "The slab's 3 methods with dispersion agree on the sign, and span 0.61 eV, or 20% of r²SCAN+rVV10's value."}, {"quantity": "reaction energy with all the products on the surface, from the layer and the gas apart", "eV": {"r²SCAN+rVV10": -2.21, "optB88-vdW": -1.81, "rev-vdW-DF2": -1.64}, "agreement": "The slab's 3 methods with dispersion agree on the sign, and span 0.57 eV, or 26% of r²SCAN+rVV10's value."}], "states": [{"state": "the reaction's top", "energy_eV": -0.53, "lengths_Å": {"C166–H172": 1.37, "H172–W83": 1.89, "C166–W83": 2.5}, "height_of_its_Hf_above_the_undisturbed_layer's_highest_heavy_atom_Å": -0.6, "bonded_neighbours_Å": {"W83": "H172 1.89, C166 2.50, 10 W at 2.68 to 3.19", "C166": "H171 1.10, H170 1.11, H172 1.37, N165 1.46, W83 2.50, Hf136 2.67", "H172": "C166 1.37, W83 1.89"}, "bader_charges_e": {"W83": 0.15, "C166": 0.04, "H172": -0.12}, "work_function_eV": 2.65, "dipole_e_Å": 1.97}, {"state": "the products on the surface", "energy_eV": -2.21, "lengths_Å": {"C166–H172": 4.69, "H172–W83": 4.94, "C166–W83": 2.33}, "height_of_its_Hf_above_the_undisturbed_layer's_highest_heavy_atom_Å": -0.7, "bonded_neighbours_Å": {"W83": "C166 2.33, 10 W at 2.63 to 3.19", "C166": "H170 1.12, H171 1.13, N165 1.49, W83 2.33, W84 2.38, W67 2.47", "H172": "W81 1.89, W80 2.00, W76 2.07"}, "bader_charges_e": {"W83": 0.14, "C166": -0.2, "H172": -0.5}, "work_function_eV": 2.63, "dipole_e_Å": 1.98}], "positions_Å": {"the reaction's top": "W67 -0.73 10.94 12.82; W83 -3.26 9.82 12.65; Hf136 -0.81 9.37 16.78; C137 1.51 8.98 18.71; N138 0.85 9.92 17.82; C139 1.36 11.26 18.08; H140 2.60 9.02 18.60; H141 1.28 9.20 19.76; H142 1.19 7.96 18.50; H143 1.16 11.57 19.11; H144 0.93 12.00 17.41; H145 2.45 11.29 17.95; C146 -1.29 6.56 18.05; N147 -0.74 7.36 16.97; C148 0.24 6.61 16.21; H149 -2.07 7.10 18.58; H150 -1.70 5.61 17.69; H151 -0.50 6.29 18.78; H152 0.76 7.25 15.49; H153 -0.22 5.81 15.61; H154 0.99 6.15 16.87; C155 -1.94 10.44 19.49; N156 -2.19 9.75 18.23; C157 -3.59 9.42 18.11; H158 -0.89 10.68 19.60; H159 -2.24 9.82 20.34; H160 -2.52 11.38 19.55; H161 -3.79 8.87 17.19; H162 -3.93 8.80 18.95; H163 -4.22 10.33 18.10; C164 -1.15 11.93 15.79; N165 -1.25 10.69 15.02; C166 -2.64 10.24 15.03; H167 -0.19 12.40 15.62; H168 -1.95 12.62 15.49; H169 -1.29 11.77 16.88; H170 -2.74 9.14 14.99; H171 -3.22 10.65 15.86; H172 -3.28 11.02 14.10"}, "notes_on_the_results": {"doubts": ["The search took the layer to a lower form. Relaxed alone in r²SCAN+rVV10, it lies 0.25 eV lower for the products on the surface, and that energy counts from it. No barrier to the layer's change was calculated."]}}], "not_searched": ["No further reaction was searched, since in the learned potential the precursor reacts freely with the face itself."], "rates": {"celsius": [150, 250, 350], "gas_pressure_Pa": 10, "log10_collisions_with_a_site_per_second": [4.1, 4.1, 4.0], "the_whole_molecule": {"vibrations": "estimated", "entropy_of_adsorption_J_per_mol_K_at_250_C_and_1_bar": -215, "desorption": {"log10_prefactor_per_second_at_250_C": 19.1, "arrhenius_activation_energy_eV_at_250_C": {"r²SCAN+rVV10": 0.95, "rev-vdW-DF2": 0.79, "optB88-vdW": 1.13}, "log10_rate_constant_per_second": {"r²SCAN+rVV10": [7.8, 10.0, 11.4], "rev-vdW-DF2": [9.7, 11.5, 12.7], "optB88-vdW": [5.6, 8.2, 9.9], "spread": [4.1, 3.3, 2.8]}}, "log10_share_of_sites_taken_if_it_did_not_react": {"r²SCAN+rVV10": [-3.7, -5.9, -7.4], "rev-vdW-DF2": [-5.6, -7.4, -8.7], "optB88-vdW": [-1.4, -4.1, -5.9], "spread": [4.2, 3.3, 2.8]}}, "reactions": [{"equation": "Hf(NMe₂)₄ → C₈H₂₃HfN₄* + H*, by C–H scission", "vibrations": "estimated", "over_its_transition_state_from_the_bound_molecule": {"log10_prefactor_per_second_at_250_C": 9.6, "arrhenius_activation_energy_eV_at_250_C": {"r²SCAN+rVV10": 0.38, "rev-vdW-DF2": 0.53, "optB88-vdW": 0.65}, "log10_rate_constant_per_second": {"r²SCAN+rVV10": [5.1, 5.9, 6.5], "rev-vdW-DF2": [3.3, 4.5, 5.3], "optB88-vdW": [1.8, 3.3, 4.3], "spread": [3.3, 2.6, 2.2]}}, "log10_reverse_rate_constant_per_second": {"r²SCAN+rVV10": [-7.1, -3.2, -0.5], "rev-vdW-DF2": [-4.0, -0.7, 1.6], "optB88-vdW": [-3.3, -0.1, 2.1], "spread": [3.8, 3.1, 2.6]}, "log10_chance_that_a_colliding_molecule_reacts_before_it_leaves": {"r²SCAN+rVV10": [-2.7, -4.1, -4.9], "rev-vdW-DF2": [-6.4, -7.0, -7.4], "optB88-vdW": [-3.7, -4.9, -5.6], "spread": [3.7, 2.9, 2.5]}, "log10_rate_per_site_per_second": {"r²SCAN+rVV10": [1.4, 0.0, -0.9], "rev-vdW-DF2": [-2.3, -3.0, -3.4], "optB88-vdW": [0.4, -0.8, -1.5], "spread": [3.7, 3.0, 2.5]}}]}}, "notes_on_the_results": {"doubts": ["Of the full layer's 4 molecules, 1 broke further than its equation says, as it was packed."]}, "run_times": ["annealing of the layer with the learned potential PET-MAD and D3(BJ), 2 runs (135 to 152 atoms): 401 to 611 s each on 16 vCPUs (AMD EPYC).", "search for the precursor's poses on the layer with the learned potential PET-MAD and D3(BJ), 2 runs (172 to 189 atoms): 691 to 804 s each on 16 vCPUs (AMD EPYC).", "search for the precursor's reaction in the layer with the learned potential PET-MAD and D3(BJ), 4 runs (172 to 189 atoms): 1,979 to 4,148 s each on 16 vCPUs (AMD EPYC, Intel Xeon).", "r²SCAN+rVV10 relaxation of a molecule in the DFT code, with the learned potential PET-MAD choosing the steps (37 atoms): 101 s on 16 vCPUs (AMD EPYC).", "r²SCAN+rVV10 single point of a molecule in the DFT code, with a search for lower electronic states (37 atoms): 54 s on 16 vCPUs (AMD EPYC).", "r²SCAN+rVV10 relaxation, with the learned potential PET-MAD choosing the steps, 27 runs (135 to 189 atoms): 64 to 2,165 s each on 16 vCPUs (AMD EPYC, Intel Xeon).", "anneals by molecular dynamics, and relaxations with a learned potential, and not DFT, 10 runs (172 to 189 atoms): 76 to 214 s each on one shared H100.", "r²SCAN+rVV10 single point, with a search for lower electronic states, 18 runs (135 to 189 atoms): 1,135 to 6,221 s each on 16 vCPUs (AMD EPYC, Intel Xeon).", "r²SCAN+rVV10 search for a saddle in the DFT code, with the learned potential PET-MAD choosing the steps, 8 runs (172 to 189 atoms): 505 to 1,650 s each on 16 vCPUs (AMD EPYC, Intel Xeon).", "r²SCAN+rVV10 relaxation, with the learned potential PET-MAD choosing the steps (189 atoms): 616 s on 32 vCPUs (AMD EPYC).", "r²SCAN+rVV10 single point, with a search for lower electronic states (189 atoms): 1,031 s on 32 vCPUs (Intel Xeon).", "rev-vdW-DF2 single point, with a search for lower electronic states, 17 runs (135 to 189 atoms): 451 to 2,404 s each on 16 vCPUs (AMD EPYC, Intel Xeon).", "optB88-vdW single point, with a search for lower electronic states, 17 runs (135 to 189 atoms): 524 to 3,084 s each on 16 vCPUs (AMD EPYC, Intel Xeon).", "rev-vdW-DF2 single point of a molecule in the DFT code, with a search for lower electronic states (37 atoms): 31 s on 16 vCPUs (AMD EPYC).", "optB88-vdW single point of a molecule in the DFT code, with a search for lower electronic states (37 atoms): 23 s on 16 vCPUs (AMD EPYC)."]}